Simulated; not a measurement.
{"material": "amorphous Hf₄₂Ti₃₁Al₁₅Zr₁₂ oxide", "nominal_atomic_percent": {"Al": 5.13, "Hf": 14.36, "O": 65.81, "Ti": 10.6, "Zr": 4.1}, "how_its_cells_were_made": "The learned potential PET-MAD-S 1.6 cooled 6 melts of about 100 atoms (starting temperature 3900 to 4400 K) at 85 to 97 K/ps, with its pressure corrected to DFT's, to 45% of their starting temperature, and then to 300 K in a few ps. VASP, in r²SCAN+rVV10 without spin, then relaxed each glass's atoms and volume at 0 K. Springs kept the hot anions from pairing. So fast a quench leaves more disorder than a real glass has, and the composition may really crystallise or unmix.", "cell": "Number 2 of 6. One cell's values scatter about the glass's.", "atoms_in_the_cell": {"Al": 4, "Hf": 15, "O": 66, "Ti": 11, "Zr": 4}, "structure": {"method": "A learned potential's quench, last relaxed in r²SCAN+rVV10 by our DFT code.", "cubic_cell_side_angstrom": 10.463, "positions_angstrom": {"Al": [[5.83, 3.83, 7.06], [6.3, 3.44, 0.84], [0.72, 0.4, 5.16], [2.59, 8.53, 4.55]], "Hf": [[9.86, 9.68, 0.69], [7.6, 1.49, 9.18], [6.57, 9.0, 0.89], [1.88, 8.28, 9.17], [4.63, 1.6, 2.4], [3.18, 9.33, 1.46], [9.52, 8.15, 4.1], [3.62, 3.48, 4.89], [8.47, 1.69, 2.5], [0.3, 1.14, 8.13], [1.44, 3.98, 7.82], [6.89, 5.46, 4.55], [7.04, 6.8, 7.68], [6.08, 8.61, 5.02], [4.05, 2.3, 8.94]], "O": [[3.6, 5.25, 3.78], [2.32, 6.98, 5.38], [2.0, 2.02, 8.59], [5.53, 4.13, 5.25], [4.66, 1.65, 4.46], [6.09, 2.78, 8.56], [1.07, 6.85, 0.09], [0.99, 9.21, 4.66], [6.37, 10.35, 9.66], [3.25, 2.96, 2.83], [7.45, 7.06, 5.65], [9.71, 3.33, 2.3], [4.33, 0.44, 7.9], [8.07, 1.8, 7.17], [3.11, 4.09, 9.14], [5.06, 6.82, 4.81], [3.83, 5.61, 1.26], [5.01, 10.24, 1.66], [6.16, 8.27, 3.06], [10.19, 8.26, 9.29], [2.98, 7.94, 2.93], [8.4, 8.02, 0.52], [8.07, 9.46, 4.64], [1.32, 3.23, 0.77], [9.9, 7.86, 6.33], [6.08, 5.44, 2.72], [3.7, 9.21, 9.93], [9.83, 0.12, 6.39], [7.94, 10.42, 1.6], [10.14, 8.85, 2.43], [10.29, 4.91, 6.68], [5.37, 5.5, 7.68], [4.81, 2.44, 0.43], [8.61, 6.23, 8.75], [1.04, 5.44, 2.2], [4.93, 7.7, 1.15], [1.45, 3.79, 4.25], [1.43, 9.51, 0.39], [6.12, 0.06, 5.96], [4.3, 2.7, 6.84], [0.41, 4.65, 9.46], [10.16, 1.22, 1.19], [8.64, 4.41, 4.29], [9.2, 0.08, 9.16], [9.21, 5.2, 0.91], [3.46, 6.59, 9.31], [8.09, 1.84, 4.6], [4.02, 9.43, 5.05], [2.64, 0.59, 2.3], [9.58, 2.54, 9.13], [7.5, 4.54, 6.72], [7.8, 8.85, 7.58], [6.49, 2.54, 2.44], [0.01, 1.27, 3.82], [2.33, 1.04, 5.61], [0.34, 2.55, 6.68], [1.57, 6.53, 7.82], [0.14, 6.33, 4.35], [8.48, 6.65, 3.13], [2.73, 4.69, 6.4], [1.07, 9.78, 8.0], [6.08, 7.72, 9.46], [3.25, 8.49, 7.61], [5.43, 8.02, 7.04], [6.17, 4.95, 10.46], [7.87, 2.63, 0.42]], "Ti": [[4.99, 6.3, 10.31], [4.11, 0.67, 5.95], [4.77, 6.66, 2.84], [4.89, 9.22, 8.51], [0.6, 6.51, 6.29], [1.84, 5.52, 3.82], [9.53, 9.06, 7.75], [7.88, 0.5, 5.78], [9.96, 3.42, 0.24], [9.51, 6.67, 10.19], [9.61, 5.25, 2.8]], "Zr": [[9.0, 3.39, 6.03], [2.15, 5.17, 0.28], [1.31, 2.23, 2.57], [3.71, 6.59, 7.04]]}}, "density": {"method": "The volume that VASP's r²SCAN+rVV10 gave after the learned potential's quench.", "known_error": "It was 4% from the measured density (root mean square) in 45 oxide glasses and dense films.", "g_per_cm3": 6.86}, "thermal_conductivity": {"method": "Calculated by the harmonic theory of Allen and Feldman, in r²SCAN+rVV10 without spin, by our plane-wave PAW DFT code. That relaxed the cell's atoms again at its volume, to 0.003 eV/Å, and found its force constants by perturbation theory, at 500 eV and Γ. They were interpolated to 4×4×4 wavevectors, with the long-ranged forces of the Born charges. A mode's diffusivity sums its couplings to the others by the heat flux, and we gave that sum's delta function a Gaussian's standard deviation of 1.2 meV, which is four spacings of the lower half of the modes. The modes have Bose–Einstein statistics, and the structure is frozen at every temperature. Anharmonicity, the long free paths of sound waves, any electrons' heat and a film's interfaces are left out.", "known_error": "It usually reads low, and it failed its check on films. For about 55 bulk oxide glasses at room temperature, it gave a median 0.8 of the measured value, and 0.65 to 1.1 for eight in ten. About a quarter of those were measured as diffusivities, which we multiplied by our own heat capacities. For 19 oxide and nitride films the median was 0.8 too, but that range was 0.5 to 1.6, and it predicted the changes between one laboratory's films no better than assuming none. In–Zn and In–Ga–Zn oxides read 0.45 to 0.75, and no oxide of Hf or Zr could be checked. Other temperatures are nearly unchecked, and the cold values can be much lower still, as Si₃N₄'s was at 100 K.", "at_300_k_w_per_m_k": 0.976, "along_x_y_and_z_at_300_k_w_per_m_k": [0.949, 1.01, 0.967], "by_temperature_w_per_m_k": {"100 K": 0.421, "150 K": 0.624, "200 K": 0.78, "250 K": 0.894, "300 K": 0.976, "400 K": 1.08, "500 K": 1.14, "600 K": 1.17}}, "dielectric_response": {"method": "Perturbation theory in r²SCAN+rVV10 by our DFT code, on a shifted 2×2×2 mesh, with the ions' part from the harmonic modes at Γ. One soft mode can dominate that part in a cell.", "known_error": "These weren't themselves checked against measurements. In 356 oxide cells both constants were a median 2% above those of a method in VASP, whose static constant erred by about 25% against measured oxides. That one was 1.6 to 1.8 times too high for five of nine films with much La or Zr, and only 0.4 to 0.6 of the four highest measured constants, those of Nb₂O₅, SrTa₂O₆, LaLuO₃ and a bismuth borate.", "electronic_dielectric_constant": 4.77, "static_dielectric_constant": 21.8, "mean_born_charges_e": {"Al": 3.13, "Hf": 5.14, "O": -2.48, "Ti": 4.81, "Zr": 5.23}}, "run_times": ["r²SCAN+rVV10 relaxation, perturbation theory with a field and Allen–Feldman sums in our DFT code (100 atoms): 789 s on 16 vCPUs (AMD EPYC)."]}